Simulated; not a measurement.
{"what": "Modifying a surface, as before an etch: N replaced by 3 F, on a rearranged form of amorphous Si₃N₄ with F and NH", "coverage": "6 exchanges in the cell, which is 5.2 per nm²", "series": "The coverage changes, through 1, 2, 3, 4 and 6 in the cell.", "method": "Plane-wave PAW DFT in our DFT code, with a smooth cutoff centred on 570 eV, a Γ-centred 2×2 mesh, a dipole correction, and Gaussian smearing of 0.02 eV, extrapolated to zero. Slabs and gases were relaxed in r²SCAN+rVV10. RPBE, rev-vdW-DF2 and HSE06 are single points on the r²SCAN+rVV10 structures and lattice, and of those only rev-vdW-DF2 has dispersion. The cell keeps the untreated lattice, so a modified layer can be strained. Energies have no zero-point, thermal or spin–orbit terms, and none is a barrier. Each slab's energy had a search for lower electronic states, spin-polarised ones included (a lighter one in HSE06). Each gas is the lowest of a few shapes, in each functional's own lowest spin, which needn't be the measured ground state.", "starting_surface": "F₅H₁₈N₄₁Si₃₁, over 116.4 Å². The slab was cut from a glass that learned NEP potentials quenched from the melt, and that r²SCAN+rVV10 relaxed to zero stress. Its lower part is held, and the cut bonds there are capped with H. The learned PET-MAD-S 1.6 annealed both the glass and the slab's top, and r²SCAN+rVV10 then chose among several forms. This is one patch of 1.2 nm² of one glass, whose sites differ from each other and from other patches'. Its top has tetrahedra that share an edge, which may be unusually reactive. All that, and any count in its name, describes the surface as it was first made. A further search with nothing added, on learned potentials and then in DFT, found a rearranged form, which is the start here. Its energy against the first, in eV a cell, is -1.71 in r²SCAN+rVV10, -2.03 in RPBE and -1.61 in rev-vdW-DF2. Back bonds broken: 8 Si–N. New ones: 8 Si–N. Pairs of tetrahedra that share an edge, which may be unusually reactive: 7, against 5 at first. Some H has gone into the slab, down to 1.8 Å under the first form's top cation. Atoms other than H, N, O, S and halogens that lie over 1.2 Å from the first places that they best match: 5 Si (up to 2.2 Å; 1 lifted, by up to 1.9). A real surface needn't have this form.", "search": "Basin hopping with short anneals, on the learned potentials PET-MAD-XS and PET-MAD-S (1.6), which have no spin, tried 10,384 structures, with the added atoms on the surface, in its bonds and beneath it. From the lowest, 200 more were tried on another learned potential. The lowest from a search that began on the surface as it was first made was a start and a candidate too. The lowest structures at a neighbouring coverage (after a further search) were also tried here, first on a learned potential. The surface's own atoms could move, but none was added or lost beyond the exchange, which fixes only the net composition. A structure didn't count if a molecule had come off, if two like added atoms had bonded, if one lay among the held atoms, or if it stood over 6 Å above the starting top. DFT calculated 21 of them and relaxed 13, with PET-MAD-S choosing the optimiser's steps. The lowest in this cell needn't be the real surface's form, nor one that it can reach.", "known_errors": "This surface's values haven't been checked against measurements. On elemental metals, r²SCAN+rVV10 overbound 14 measured adatoms by a mean 12% of their bonds (0.41 eV), and RPBE erred by 5%. Against nine measured enthalpies of reactions among main-group gases, the bare electronic energies were off by a mean 2% (0.16 eV) in r²SCAN+rVV10, 8% in RPBE, 5% in rev-vdW-DF2 and 2% in HSE06. Against four of tungsten's fluorides, which also lack spin–orbit coupling, r²SCAN+rVV10 overbound by a mean 7% (0.9 eV). Removal energies haven't been checked against measurements, and aren't etch rates. They can jump by several eV between coverages, with how well the hole heals. Of about 1,600 whose remaining atoms another calculation also reached, a fifth were over 10% lower with the rest in its lowest known form. RPBE's removal energies can be far below the others'. In one test each on Si, TiN and HfO₂, relaxing the slabs in RPBE at its own volume raised them by 1, 5 and 19% (up to 0.65 eV), which closed under a fifth of that difference. A second search, twice as hard and from another seed, ended over 0.05 eV a cell above or below the first in 3 of 78 plain overlayers, and in 33 of 76 rebuilt layers. Those 33 differed by a median 3% of the mean reaction energy (0.04 eV), and four by over 10%. On the same structures and one k-point, VASP differed from our DFT code by a mean 0.7% in both 173 reaction energies (0.01 eV) and 100 removal energies (0.03 eV). Lower structures can still have been missed. A rebuilt layer's shift of levels depends on the structure that its search ended in, which all the methods share. In 76 such layers a second search moved it by a mean 22% (0.24 eV) in r²SCAN+rVV10, and by up to 2 eV, with a change of sign. It moved 78 plain overlayers' shifts by a mean 4%, and seven of those by 0.05 to 0.5 eV.", "lowest_structure_in_r²SCAN+rVV10": "Back bonds broken in the cell, besides those of the atoms that were exchanged: 5. Added atoms that lie beneath a neighbour: 0. Atoms other than H, N, O, S and halogens that lie over 1.2 Å from the starting places that they best match: 7 Si (up to 4.6 Å; 2 lifted by over 1.5 Å, and at most 2.4). New bonds among the surface's own atoms: 3 Si–N.", "reaction_energies_eV (negative is downhill)": [{"reaction": "N(surface) + 3 HF(g) → 3 F(surface) + NH₃(g)", "mean_from_the_starting_surface": {"r²SCAN+rVV10": -3.65, "RPBE": -2.87, "rev-vdW-DF2": -3.2, "HSE06": -3.22}, "methods_on_its_sign": "they agree", "mean_from_4_to_6_in_the_cell": {"r²SCAN+rVV10": -2.46, "RPBE": -1.61, "rev-vdW-DF2": -2.03, "HSE06": -1.99}}, {"reaction": "N(surface) + 3/2 F₂(g) → 3 F(surface) + 1/2 N₂(g)", "mean_from_the_starting_surface": {"r²SCAN+rVV10": -11.09, "RPBE": -10.17, "rev-vdW-DF2": -10.49, "HSE06": -10.83}, "methods_on_its_sign": "they agree"}], "taking_off_an_atom": {"about": "The energy to take one atom of the surface into the gas, alone or with ligands from within 5 Å. PET-MAD-S ranked up to 12 unlike atoms that have enough within that reach, mostly with only their own and the nearest others, and DFT relaxed what the easiest of those left behind. That had no further search, so each value is an upper bound on its reaction's energy in this cell. A lone atom was taken from a modified site. Bonds and moves are net changes, since a like atom can drop into the hole. Only these products were tried.", "from_this_surface": [{"leaves_as": "SiF₄(g)", "its_unpaired_electrons_in_r²SCAN+rVV10": 0, "energy_eV": {"r²SCAN+rVV10": 2.7, "RPBE": 1.05, "rev-vdW-DF2": 2.26, "HSE06": 1.94}, "methods_on_the_sign": "they agree", "bonds_cut": {"Si–N": 1, "Si–F": 1}, "its_ligands": "It had 3 of its 4 ligands, and took 1 from other atoms.", "atoms_tried": 6, "largest_move_of_the_rest_Å": 1.36, "with_the_rest_in_its_lowest_known_form": {"about": "Another calculation reached a lower structure of the remaining atoms, by taking SiF₄ off the surface with N replaced by 3 F (6 in the cell), in another structure of that surface. Getting there from this one may take several hops, which weren't calculated.", "energy_eV": {"r²SCAN+rVV10": 2.13, "RPBE": 0.11, "rev-vdW-DF2": 1.56, "HSE06": 1.42}}}]}, "the_modified_layer": {"about": "All in r²SCAN+rVV10, as means over each group. For the surface's own atoms, two numbers are the values before and after the modification. Bonds are judged by distance. A back bond joins two of the starting surface's atoms, other than H and terminal groups, and counts as broken once it's 25% longer or another atom has gone into it. ICOHP (more negative for a stronger covalent bond, and not a bond energy) and the bond order ICOBI come from our DFT code's own, still provisional projection, and compare only between bonds of the same elements. Bader's charges are left out where their basins are in doubt. Löwdin's depend on the projection, and show only trends.", "added_atoms": [{"atoms": "18 F, bonded to 1 Si", "height_over_those_Å": 0.65, "Bader_charge_e": -0.86, "Löwdin_charge_e": -0.46, "F–Si": {"length_Å": 1.577, "range_Å": [1.56, 1.62], "ICOHP_eV": -8.96, "ICOBI": 0.66}}], "lowest_and_highest_added_atom_over_the_starting_top_Å": [-4.39, 1.81], "mean_distance_to_the_nearest_like_added_atom_Å": {"F": 2.51}, "the_surface's_atoms": [{"atoms": "8 Si, bonded to 1 F of the added atoms", "rise_Å": 0.13, "Bader_charge_e": [3.2, 3.26], "change_of_Löwdin_charge_e": 0.14, "back_bonds_an_atom": {"before": 4.0, "kept": 2.9, "broken": 0.1, "lost_in_the_exchange": 1.0, "new": {"N": 0.1}}, "kept_back_bonds": {"to": "N", "length_Å": [1.737, 1.719], "ICOHP_eV": [-8.13, -8.37], "ICOBI": [0.795, 0.797]}}, {"atoms": "3 Si, bonded to 2 F of the added atoms", "rise_Å": 0.96, "Bader_charge_e": [3.24, 3.35], "change_of_Löwdin_charge_e": 0.31, "back_bonds_an_atom": {"before": 3.0, "kept": 0.7, "broken": 0.3, "lost_in_the_exchange": 2.0, "new": {"N": 0.3}}, "kept_back_bonds": {"to": "N", "length_Å": [1.746, 1.711], "ICOHP_eV": [-7.81, -8.45], "ICOBI": [0.771, 0.815]}}, {"atoms": "2 lifted Si, bonded to 2 F of the added atoms", "rise_Å": 2.05, "Bader_charge_e": [3.24, 3.35], "change_of_Löwdin_charge_e": 0.34, "back_bonds_an_atom": {"before": 3.0, "kept": 1.0, "broken": 1.5, "lost_in_the_exchange": 0.5}, "kept_back_bonds": {"to": "N", "length_Å": [1.734, 1.691], "ICOHP_eV": [-8.14, -8.68], "ICOBI": [0.802, 0.833]}}], "broken_back_bonds_in_the_cell": 5}, "levels_eV": {"about": "The edges are the highest filled and lowest empty levels on the mesh, from the vacuum over the top face. The whole slab's are often states of its untreated back, so the upper half's take only levels with a third or more of their weight above about the starting slab's middle, and can jump by 1 eV or more as a level crosses that share. They are a thin slab's, which may be surface states, and aren't the bulk's ionisation energy or electron affinity.", "edges": {"r²SCAN+rVV10": {"before": {"whole_slab": [-6.5, -2.21], "upper_half": [-6.5, -2.21]}, "after": {"whole_slab": [-7.66, -3.24], "upper_half": [-7.88, -1.98]}}, "HSE06": {"before": {"whole_slab": [-7.16, -2.02], "upper_half": [-7.16, -2.02]}, "after": {"whole_slab": [-8.4, -3.21], "upper_half": [-8.62, -1.73]}}}, "rise_of_the_vacuum_level_over_the_held_atoms'_potential": {"r²SCAN+rVV10": 1.16, "RPBE": 1.12, "rev-vdW-DF2": 1.09, "HSE06": 1.22}}, "other_structures": {"others_that_r²SCAN+rVV10_relaxed_to_within_0.01_to_0.2_eV_a_cell": 2}, "structure": {"about": "Relaxed in r²SCAN+rVV10, in Cartesian Å, and without its 21 deepest atoms.", "cell": [[10.728, 0.0, 0.0], [0.593, 10.854, 0.0], [0.0, 0.0, 28.0]], "added": ["F 10.91 8.10 12.92", "F 1.94 9.81 12.41", "F 6.24 7.23 11.74", "F 1.93 3.30 11.52", "F 6.02 0.12 11.14", "F 1.19 1.09 10.52", "F 10.28 3.02 10.46", "F 4.82 5.65 10.29", "F 1.95 5.36 9.94", "F 6.07 2.31 9.77", "F 3.38 10.23 9.57", "F 8.23 3.91 9.31", "F 9.43 8.69 9.16", "F 8.85 6.27 8.40", "F 4.21 1.09 8.23", "F 10.18 1.48 7.97", "F 7.39 8.90 7.71", "F 7.50 6.98 6.72"], "others": ["Si 0.69 9.08 11.82", "F 10.30 10.14 11.51", "F 3.75 7.65 11.34", "F 7.99 1.68 11.26", "F 3.65 1.63 10.82", "F 9.65 5.43 10.79", "Si 5.09 7.16 10.68", "Si 2.25 2.23 10.43", "H 1.62 7.48 10.41", "N 1.00 8.28 10.36", "Si 6.92 1.08 10.28", "Si 9.70 4.28 9.73", "H 6.46 8.45 9.34", "H 8.45 10.13 9.32", "N 5.53 8.04 9.31", "N 7.57 0.19 9.00", "Si 10.97 8.58 8.86", "N 2.32 2.93 8.85", "Si 1.67 4.52 8.61", "H 5.22 3.80 8.39", "N 10.69 4.61 8.37", "Si 2.66 9.74 8.27", "N 0.97 9.97 8.14", "N 3.11 8.06 8.08", "H 8.30 2.54 7.85", "Si 4.79 7.78 7.79", "N 0.48 7.31 7.73", "Si 3.52 2.40 7.68", "N 4.66 3.62 7.56", "Si 10.14 6.00 7.49", "N 2.41 5.42 7.33", "Si 7.65 0.40 7.32", "N 5.13 6.21 7.19", "N 7.71 2.09 7.16", "Si 2.05 7.12 7.10", "Si 10.42 0.24 6.98", "Si 4.01 5.01 6.84", "N 3.14 10.46 6.83", "N 9.57 10.37 6.45", "N 5.14 8.71 6.33", "N 6.98 10.77 6.25", "Si 6.80 9.10 6.21", "Si 6.42 6.02 6.10", "N 2.92 2.25 6.06", "N 7.27 4.62 5.85", "N 9.87 5.94 5.82", "Si 7.51 2.95 5.74", "Si 3.58 9.24 5.67", "Si 2.13 0.75 5.64", "N 0.43 1.08 5.58", "N 2.37 7.85 5.54", "N 3.94 4.81 5.14", "N 9.09 3.27 4.99", "Si 8.70 4.95 4.91", "N 7.90 8.59 4.90", "N 6.38 2.14 4.84", "Si 9.29 9.66 4.78", "Si 2.89 3.43 4.77", "Si 6.70 0.46 4.71", "N 6.18 6.62 4.52", "Si 10.62 2.41 4.50", "N 3.26 10.44 4.43", "Si 10.28 6.88 4.40", "N 1.19 3.55 4.28", "N 10.34 8.55 4.02", "Si 4.79 5.75 3.88", "Si 2.23 7.39 3.87", "N 8.14 0.10 3.83"]}, "run_times": ["r²SCAN+rVV10 relaxation of the starting surface in our DFT code, with other functionals' single points, 2 runs (95 atoms): 341 to 442 s each on 16 vCPUs (AMD EPYC, Intel Xeon 6975P-C).", "r²SCAN+rVV10 relaxations of a gas in our DFT code, with other functionals' single points, 5 runs (2 to 5 atoms): 56 to 1,851 s each on 8 vCPUs (AMD EPYC).", "relaxations with the treatment undone, on the learned potential PET-MAD-S (1.6): 133 s on 16 vCPUs (AMD EPYC 9755).", "HSE06 single points in our DFT code, from r²SCAN+rVV10's states, 2 runs (95 to 107 atoms): 28 to 69 s each on one H100.", "basin hopping on the learned potentials PET-MAD-XS and PET-MAD-S (1.6), 6 runs (107 atoms): 2,247 to 5,556 s each on 16 vCPUs (AMD EPYC).", "random changes to structures, with no calculation: 7 s on 4 vCPUs (AMD EPYC).", "relaxations with a learned potential, and not DFT, 5 runs (107 atoms): 3 to 42 s each on one shared H100.", "r²SCAN+rVV10 relaxations of a coverage's candidates in our DFT code, with other functionals' single points (107 atoms): 1,817 s on 16 vCPUs (Intel Xeon 6975P-C).", "r²SCAN+rVV10 relaxations of the surfaces that products leave behind, in our DFT code, with other functionals' single points (102 atoms): 444 s on 16 vCPUs (Intel Xeon 6975P-C)."]}